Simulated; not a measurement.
{"subject": "A step of wet etching: the Si–O bond of Si(GeH₃)₃–OH, attacked in water by HF₂⁻, with 3 further water molecules", "context": "The cluster is a free molecule that stands for one site of SiGe, with no lattice to hold it. The etchant is met in buffered and dilute HF. Clusters and etchants are crossed systematically, so this needn't be a workable etch, and one step's rate isn't a film's etch rate.", "cluster_smiles": "[GeH3][Si:1]([GeH3])([GeH3])[OH:2]", "etchant_smiles": "[F-:3].F", "numbered_atoms": "1 is the centre, 2 leaves it, and 3 or an atom like it attacks. Protons on N, O, S and halogens are free to move, so the names are of the starting forms.", "total_charge": -1, "method": {"search": "A learned potential (OrbMol-v2), with a correction for the solvent that we fitted to DFT, searched at random for the complexes, intermediates and saddles, with protons passing directly or by way of the other molecules. It kept only paths on which the named etchant breaks the named bond, though a water may bind the centre too, and which leave the cluster's other bonds whole. So an attack by another of the molecules, on another bond or on a capping group may be faster. Most of that search ran on a quicker network that we taught to copy the potential, which then refined the lowest. All structures are closed shells, so no path by way of radicals, or of the solid's own electrons and holes, was searched.", "structures_and_vibrations": "B3LYP-D4 in PySCF, in a C-PCM continuum of water with SMD's radii (but at least 2 Å for metals), then converged the lowest candidates, followed each saddle downhill to both its ends by relaxations in short steps, and gave the vibrations, by differences of its forces. Its basis is def2-SVP on H to F, and def2-TZVP on heavier atoms without the main groups' f functions, with diffuse functions on N, chalcogens and halogens. Every structure, vibration and energy here is from DFT or beyond. ", "energies": "Final energies are single points by PySCF, in the def2-TZVPD basis with density fitting, in SMD's continuum of water at 25 °C, with SMD18's radii for Br and I and at least 2 Å for each metal. Elements past Kr have def2's scalar-relativistic core potentials, and there is no other relativity, no spin–orbit coupling and no counterpoise correction. The second continuum is C-PCM, with 1.2 times the van der Waals radii (1.32 Å for H, and at least 2.4 Å for metals) and no surface tensions. The values in a vacuum are on the same structures. There most ions with two or more negative charges don't bind their last electrons, which only the basis holds in. CCSD(T) is a composite estimate of its basis limit in a vacuum, with ωB97M-V's solvation energy added: Hartree–Fock in quadruple zeta, MP2's correlation extrapolated from triple and quadruple zeta (both by PySCF), and Psi4's DLPNO-CCSD(T) less its local MP2 in triple zeta, with its normal cut-offs, but for a tight one on pairs and looser ones on triples. The bases are jun-cc-pV(n+d)Z for H, B to F and Al to Cl, cc-pwCVnZ for the d block, and aug-cc-pwCVnZ less its highest diffuse shell for the heavier p block, with core potentials from Cu on. The d block's outer cores and the heavier p block's d shells are correlated, and other cores are frozen. On 14 small reactions of ours, the local approximation was 0.014 eV (0.6% of their mean size) from canonical CCSD(T) on average, and at most 0.04 eV (3%), and bound every complex a little too weakly.", "charges_and_bond_orders": "Charges, Wiberg's bond orders (both in intrinsic atomic orbitals) and frontier levels are ωB97M-V's in SMD. Atoms are numbered by their lines in that point's own structure, and angles are in degrees.", "free_energies": "A free energy adds to each method's energy the zero-point and thermal terms of a rigid rotor and harmonic oscillator, with Grimme's free-rotor entropy for soft modes, at 1 mol/L. Each state is the lowest arrangement that was found for it, with no symmetry number or entropy of conformers, so values are for one bond. Changes of conformer and of hydrogen bonds, the moves of protons away from an intermediate's centre or within the reactants' and products' complexes, and a metal's uptake of water are all taken to be fast.", "barriers_and_rates": "The barrier is the largest rise in free energy along the path, from the separate reactants, their complex, or any intermediate that is reached before that rise's top. B3LYP-D4, with estimated thermal terms, judges which minima off the path are so reached. But where such a minimum seemed deep enough to raise the barrier, and its way in lay within about 30 kJ/mol of that top, ωB97M-V at 25 °C settles it for all methods. Every method's barrier is along the path that is lowest by ωB97M-V, which needn't be its own lowest. Rates are Eyring's, with no tunnelling or recrossing. The continuum is that of pure water at 25 °C at every temperature, which is a rough stand-in for a hot or concentrated bath, and its own entropy is counted in the energy. Bringing molecules together costs a gas's entropy here, so a barrier from the separate reactants probably grows too fast with temperature, by roughly 15 kJ/mol in 100 K, and these rates give no reliable activation energy."}, "known_errors": "These calculations missed their check against measurements, in every method. On 31 measured rates of molecules in water, ωB97M-V's barriers are 13 kJ/mol (17%) off on average, which is over a hundredfold in rate. It orders 49 of 53 clearly different pairs of molecules' rates rightly, but its differences are about as far off as the measured ones are large. Against 19 etch rates of Si, Ge and their compounds, each taken as one site's barrier, it's 27 kJ/mol (30%) off, and orders only 16 of 21 clear pairs rightly, so it doesn't predict selectivities. Its 22 activation energies are 30 kJ/mol (51%) too low on average. No molecule tested an oxidation, fluoride's attack on Si, or any bond of Si or Ge but Si–O, and nothing tested HfO₂, ZrO₂, a low-k film or any III–V compound but AlN. For Si–O bonds, ωB97M-V's barriers are 13 kJ/mol (19%) too high on average for four methylsiloxanes with H₃O⁺ and OH⁻, but 30 (30%) too low against six etch rates of silica. In our own tests, three new searches in place of the one, with an earlier and less thorough way of following them up, moved 102 barriers by 4 kJ/mol (6%) on average, 13 of them by over 10, and by at most 26. Converging and vibrating the structures again in a triple-zeta basis on every atom moved 21 smaller cases' barriers by 1.2 kJ/mol (1.4%) on average, and by at most 4. The forces leave out the grid's response. Adding it, on a finer grid, moved 34 structures' free energies by 0.3 kJ/mol on average (0.4% of a typical barrier), and by at most 3.", "separate_reactants": {"about": "The zero of every level is the cluster alone at 1 mol/L, and the etchant together with its waters at 1 mol/L, each in the continuum. The etchant's waters are arranged as in a further search, for forms with fewer hydrogen bonds, whose softer vibrations lower the free energy. ", "cluster": {"centre": "Si2", "centre's_charge": 0.64, "centre's_neighbours": [{"atoms": "Si2–O1", "group": "OH, which leaves", "length_ang": 1.68, "bond_order": 0.74, "charge": -0.9, "hydrogen_bonds_accepted": 0}, {"atoms": "Si2–Ge3", "group": "GeH₃", "length_ang": 2.399, "bond_order": 0.94, "charge": 0.19, "angle_from_the_leaving_atom": 111}, {"atoms": "Si2–Ge4", "group": "GeH₃", "length_ang": 2.391, "bond_order": 0.97, "charge": 0.22, "angle_from_the_leaving_atom": 105}, {"atoms": "Si2–Ge5", "group": "GeH₃", "length_ang": 2.399, "bond_order": 0.94, "charge": 0.19, "angle_from_the_leaving_atom": 111}], "highest_filled_eV": -9.041, "lowest_empty_eV": 0.87}, "etchant_with_its_waters": {"molecules": "HF₂⁻ + 3 H₂O", "highest_filled_eV": -11.33}}, "mechanism": "associative: the centre takes a new group, and the bond breaks afterwards", "lowest_path_found": [{"point": "the reactants' complex", "molecules": "Ge₃SiH₁₀O + HF₂⁻ + 3 H₂O", "free_energy_at_25_C_kJ_per_mol": {"ωB97M-V": 29.5, "PBE0-D3(BJ)": 25.0, "r²SCAN-D4": 19.6, "LC-ωPBE-D3(BJ)": 32.8, "ωB97M-V in C-PCM": 29.1}, "energy_without_thermal_terms_by_ωB97M-V_kJ_per_mol": -46.9, "centre": "Si2", "centre's_charge": 0.63, "centre's_neighbours": [{"atoms": "Si2–O5", "group": "OH, which leaves", "length_ang": 1.671, "bond_order": 0.76, "charge": -0.9, "hydrogen_bonds_accepted": 1}, {"atoms": "Si2–Ge1", "group": "GeH₃", "length_ang": 2.4, "bond_order": 0.94, "charge": 0.19, "angle_from_the_leaving_atom": 111}, {"atoms": "Si2–Ge3", "group": "GeH₃", "length_ang": 2.393, "bond_order": 0.96, "charge": 0.21, "angle_from_the_leaving_atom": 108}, {"atoms": "Si2–Ge4", "group": "GeH₃", "length_ang": 2.398, "bond_order": 0.95, "charge": 0.2, "angle_from_the_leaving_atom": 111}]}, {"point": "saddle 1", "what": "Between the two ends of its descents, Si2–F7 forms, H21 moves from F7 to O9 and H25 moves from O9 to F6.", "that_mode_mostly_changes": ["O9–H25", "F6–H25", "F7–H21"], "free_energy_at_25_C_kJ_per_mol": {"ωB97M-V": 59.2, "PBE0-D3(BJ)": 63.3, "r²SCAN-D4": 52.8, "LC-ωPBE-D3(BJ)": 62.2, "ωB97M-V in C-PCM": 57.7}, "energy_without_thermal_terms_by_ωB97M-V_kJ_per_mol": -10.7, "centre": "Si2", "centre's_charge": 0.62, "centre's_neighbours": [{"atoms": "Si2–O5", "group": "OH, which leaves", "length_ang": 1.716, "bond_order": 0.66, "charge": -0.89, "hydrogen_bonds_accepted": 1}, {"atoms": "Si2–Ge1", "group": "GeH₃", "length_ang": 2.384, "bond_order": 0.97, "charge": 0.24, "angle_from_the_leaving_atom": 101}, {"atoms": "Si2–Ge3", "group": "GeH₃", "length_ang": 2.392, "bond_order": 0.95, "charge": 0.23, "angle_from_the_leaving_atom": 107}, {"atoms": "Si2–Ge4", "group": "GeH₃", "length_ang": 2.397, "bond_order": 0.95, "charge": 0.2, "angle_from_the_leaving_atom": 104}, {"atoms": "Si2–F7", "group": "F", "length_ang": 2.603, "bond_order": 0.08, "charge": -0.69, "hydrogen_bonds_accepted": 1, "angle_from_the_leaving_atom": 173}], "other_changing_bonds": [{"atoms": "F6–H25", "length_ang": 1.151, "bond_order": 0.4}, {"atoms": "F7–H21", "length_ang": 1.297, "bond_order": 0.28}, {"atoms": "O9–H21", "length_ang": 1.09, "bond_order": 0.56}, {"atoms": "O9–H25", "length_ang": 1.198, "bond_order": 0.43}], "other_imaginary_modes_counted_as_real_per_cm": ["52i"]}, {"point": "intermediate 1", "what": "an adduct", "molecules": "Ge₃SiH₁₀OF⁻ + HF + 3 H₂O", "free_energy_at_25_C_kJ_per_mol": {"ωB97M-V": 47.6, "PBE0-D3(BJ)": 53.0, "r²SCAN-D4": 46.0, "LC-ωPBE-D3(BJ)": 55.2, "ωB97M-V in C-PCM": 37.0}, "energy_without_thermal_terms_by_ωB97M-V_kJ_per_mol": -27.2, "centre": "Si2", "centre's_charge": 0.73, "centre's_neighbours": [{"atoms": "Si2–O5", "group": "OH, which leaves", "length_ang": 1.889, "bond_order": 0.44, "charge": -0.82, "hydrogen_bonds_accepted": 2}, {"atoms": "Si2–Ge1", "group": "GeH₃", "length_ang": 2.401, "bond_order": 0.93, "charge": 0.18, "angle_from_the_leaving_atom": 92}, {"atoms": "Si2–Ge3", "group": "GeH₃", "length_ang": 2.404, "bond_order": 0.94, "charge": 0.18, "angle_from_the_leaving_atom": 91}, {"atoms": "Si2–Ge4", "group": "GeH₃", "length_ang": 2.398, "bond_order": 0.94, "charge": 0.19, "angle_from_the_leaving_atom": 90}, {"atoms": "Si2–F6", "group": "F", "length_ang": 1.807, "bond_order": 0.39, "charge": -0.68, "hydrogen_bonds_accepted": 0, "angle_from_the_leaving_atom": 177}]}, {"point": "saddle 2", "what": "Between the two ends of its descents, Si2–O5 breaks and H21 moves from F7 to O5.", "that_mode_mostly_changes": ["O5–H21", "F7–H21", "Si2–O5"], "free_energy_at_25_C_kJ_per_mol": {"ωB97M-V": 43.9, "PBE0-D3(BJ)": 51.3, "r²SCAN-D4": 43.6, "LC-ωPBE-D3(BJ)": 49.8, "ωB97M-V in C-PCM": 45.8}, "energy_without_thermal_terms_by_ωB97M-V_kJ_per_mol": -24.4, "note": "By ωB97M-V, with the thermal terms, it lies under a neighbouring minimum, and so is no barrier from that side.", "centre": "Si2", "centre's_charge": 0.66, "centre's_neighbours": [{"atoms": "Si2–O5", "group": "OH₂, which leaves", "length_ang": 2.001, "bond_order": 0.37, "charge": -0.77, "hydrogen_bonds_accepted": 1}, {"atoms": "Si2–Ge1", "group": "GeH₃", "length_ang": 2.395, "bond_order": 0.95, "charge": 0.21, "angle_from_the_leaving_atom": 89}, {"atoms": "Si2–Ge3", "group": "GeH₃", "length_ang": 2.396, "bond_order": 0.95, "charge": 0.2, "angle_from_the_leaving_atom": 89}, {"atoms": "Si2–Ge4", "group": "GeH₃", "length_ang": 2.397, "bond_order": 0.95, "charge": 0.21, "angle_from_the_leaving_atom": 89}, {"atoms": "Si2–F6", "group": "F", "length_ang": 1.8, "bond_order": 0.4, "charge": -0.64, "hydrogen_bonds_accepted": 1, "angle_from_the_leaving_atom": 178}], "other_changing_bonds": [{"atoms": "O5–H21", "length_ang": 1.218, "bond_order": 0.42}, {"atoms": "F7–H21", "length_ang": 1.133, "bond_order": 0.41}]}, {"point": "the products' complex", "molecules": "Ge₃SiH₉F₂⁻ + 4 H₂O", "free_energy_at_25_C_kJ_per_mol": {"ωB97M-V": 10.0, "PBE0-D3(BJ)": 24.6, "r²SCAN-D4": 15.8, "LC-ωPBE-D3(BJ)": 22.9, "ωB97M-V in C-PCM": 7.3}, "energy_without_thermal_terms_by_ωB97M-V_kJ_per_mol": -68.1, "centre": "Si2", "centre's_charge": 0.74, "centre's_neighbours": [{"atoms": "Si2–O5", "group": "OH₂, which leaves", "length_ang": 4.634, "bond_order": 0, "charge": -0.87, "hydrogen_bonds_accepted": 0}, {"atoms": "Si2–Ge1", "group": "GeH₃", "length_ang": 2.399, "bond_order": 0.94, "charge": 0.19}, {"atoms": "Si2–Ge3", "group": "GeH₃", "length_ang": 2.396, "bond_order": 0.94, "charge": 0.2}, {"atoms": "Si2–Ge4", "group": "GeH₃", "length_ang": 2.399, "bond_order": 0.94, "charge": 0.19}, {"atoms": "Si2–F6", "group": "F", "length_ang": 1.822, "bond_order": 0.38, "charge": -0.65, "hydrogen_bonds_accepted": 1}, {"atoms": "Si2–F7", "group": "F", "length_ang": 1.835, "bond_order": 0.37, "charge": -0.65, "hydrogen_bonds_accepted": 1}]}], "barrier": {"at_25_C_kJ_per_mol": {"ωB97M-V": 59.2, "PBE0-D3(BJ)": 63.3, "r²SCAN-D4": 52.8, "LC-ωPBE-D3(BJ)": 62.2, "ωB97M-V in C-PCM": 57.7}, "range_over_the_methods_kJ_per_mol": 10.5, "that_range_as_percent_of_ωB97M-V's_barrier": 18, "by_ωB97M-V_it_runs": "from the separate reactants to saddle 1", "its_parts_by_ωB97M-V_kJ_per_mol": {"energy_in_a_vacuum": -54.0, "the_continuum": 43.3, "zero_point_energy": 3.0, "thermal_enthalpy": -6.4, "minus_T_times_entropy": 73.3}, "the_same_rise_by_the_structures'_B3LYP-D4_kJ_per_mol": 66.6}, "rates": [{"celsius": 25, "barrier_by_ωB97M-V_kJ_per_mol": 59.2, "log10_of_the_rate_per_second_with_1_mol_per_L_of_etchant": {"ωB97M-V": 2.4, "PBE0-D3(BJ)": 1.7, "r²SCAN-D4": 3.5, "LC-ωPBE-D3(BJ)": 1.9, "ωB97M-V in C-PCM": 2.7}, "log10_of_the_dilute_rate_constant_from_the_separate_reactants_by_ωB97M-V_L_per_mol_s": 2.4}, {"celsius": 80, "barrier_by_ωB97M-V_kJ_per_mol": 72.1, "log10_of_the_rate_per_second_with_1_mol_per_L_of_etchant": {"ωB97M-V": 2.2, "PBE0-D3(BJ)": 1.6, "r²SCAN-D4": 3.1, "LC-ωPBE-D3(BJ)": 1.8, "ωB97M-V in C-PCM": 2.4}}], "net_reaction": {"about": "That bond's reaction with the neutral reagent, between separate molecules in the continuum with no explicit water, each at 1 mol/L but for water, which is pure. Against eight measured equilibria, ωB97M-V's net reactions are 28 kJ/mol (109%) too favourable for the four in which HF replaces a borate's OH, and 6 (47%) off on average for the rest. Against the NBS tables (Wagman et al., J. Phys. Chem. Ref. Data 11, Suppl. 2, 1982), ωB97M-V in SMD hydrates a lone HF 14 kJ/mol (43%) too weakly, and a water 4 kJ/mol (16%) too strongly, which by itself makes the side with HF too high.", "smiles": "F + O[Si]([GeH3])([GeH3])[GeH3] >> F[Si]([GeH3])([GeH3])[GeH3] + O", "free_energy_at_25_C_kJ_per_mol": {"ωB97M-V": -31.9, "PBE0-D3(BJ)": -29.2, "r²SCAN-D4": -32.4, "LC-ωPBE-D3(BJ)": -30.2, "CCSD(T)": -30.8, "ωB97M-V in C-PCM": -26.6}, "energy_without_thermal_terms_by_ωB97M-V_kJ_per_mol": -41.0}, "starts_in_the_search": 9796, "series": ["Si–OH, with H or GeH₃ on the centre, in which what changes is the number of GeH₃ groups on the centre", "Si(GeH₃)₃–OH with each etchant"], "structures_ang": {"the separate cluster": ["O -1.601 1.310 -0.637", "Si -0.357 0.302 -0.127", "Ge -1.096 -1.977 -0.010", "Ge 0.245 1.088 2.049", "Ge 1.526 0.444 -1.608", "H -1.980 1.153 -1.516", "H -2.286 -2.132 0.962", "H -1.546 -2.491 -1.396", "H 0.051 -2.884 0.485", "H -0.954 1.015 3.019", "H 0.738 2.549 1.998", "H 1.381 0.213 2.617", "H 2.654 -0.492 -1.122", "H 1.140 0.020 -3.042", "H 2.087 1.881 -1.673"], "the reactants' complex": ["Ge 1.813 -0.347 -1.810", "Si 1.100 -0.994 0.389", "Ge 1.946 -3.183 0.858", "Ge 1.991 0.578 1.965", "O -0.568 -1.049 0.483", "F -3.018 1.711 -1.634", "F -4.129 1.279 0.337", "O -1.651 1.114 1.567", "O -1.939 -0.774 -1.997", "O -0.755 2.661 -0.554", "H 1.298 1.058 -2.198", "H 1.334 -1.336 -2.894", "H 3.357 -0.302 -1.861", "H 1.351 -4.231 -0.109", "H 1.607 -3.622 2.300", "H 3.481 -3.206 0.698", "H 1.592 2.027 1.616", "H 3.533 0.495 1.959", "H 1.502 0.279 3.399", "H -1.016 -0.267 0.924", "H -3.638 1.486 -0.590", "H -1.242 1.747 0.929", "H -2.596 1.115 1.304", "H -1.471 -0.922 -1.149", "H -2.324 0.125 -1.907", "H -0.009 2.202 -0.972", "H -1.551 2.355 -1.052"], "intermediate 1": ["Ge 0.232 -1.991 -2.377", "Si 0.050 0.210 -1.435", "Ge -2.031 0.864 -0.425", "Ge 1.811 1.827 -1.612", "O 0.737 -0.358 0.231", "F -0.521 0.779 -3.052", "F 2.964 -1.232 0.267", "O 0.786 1.401 2.296", "O -1.183 -0.085 3.510", "O -0.862 -2.100 1.660", "H 1.385 -2.082 -3.410", "H -1.049 -2.395 -3.153", "H 0.491 -3.114 -1.340", "H -1.836 1.848 0.756", "H -2.810 -0.341 0.164", "H -2.999 1.558 -1.416", "H 2.742 1.942 -0.381", "H 2.724 1.539 -2.831", "H 1.230 3.243 -1.858", "H 0.177 -1.035 0.686", "H 1.994 -0.851 0.248", "H 0.446 2.251 1.979", "H 0.807 0.821 1.490", "H -2.033 0.362 3.377", "H -0.510 0.529 3.122", "H -1.681 -2.168 1.146", "H -1.060 -1.424 2.356"], "the products' complex": ["Ge -0.123 1.336 -1.612", "Si -1.049 -0.606 -0.551", "Ge -2.985 -1.604 -1.547", "Ge -0.225 -1.571 1.486", "O 1.607 1.604 2.538", "F 0.068 -1.707 -1.478", "F -2.171 0.506 0.383", "O -1.118 2.216 2.178", "O 2.727 -1.408 -1.193", "O 3.038 0.944 0.214", "H 0.295 2.434 -0.605", "H 1.104 1.048 -2.508", "H -1.191 1.993 -2.526", "H -3.909 -2.234 -0.473", "H -3.852 -0.551 -2.283", "H -2.670 -2.720 -2.572", "H 1.318 -1.561 1.584", "H -0.772 -0.908 2.771", "H -0.637 -3.065 1.552", "H 0.664 1.791 2.337", "H -1.527 1.611 1.519", "H 2.871 1.634 -0.445", "H -1.180 3.095 1.776", "H 3.035 -2.151 -0.652", "H 1.761 -1.562 -1.304", "H 2.904 0.096 -0.276", "H 2.019 1.339 1.686"]}, "run_times": ["search by a learned potential (OrbMol-v2) plus a model of solvation (27 atoms): 762 s on 32 vCPUs (AMD EPYC).", "convergence of saddles, with the descents to their ends, by B3LYP-D4 in C-PCM water, in PySCF, 4 runs (27 atoms): 322 to 1,399 s each on 16 vCPUs (AMD EPYC).", "relaxation of the lowest candidates by B3LYP-D4 in C-PCM water, in PySCF, 3 runs (27 atoms): 521 to 634 s each on 16 vCPUs (AMD EPYC, Intel Xeon).", "vibrations by B3LYP-D4 in C-PCM water, in PySCF, 5 runs (27 atoms): 679 to 1,020 s each on 32 vCPUs (AMD EPYC, Intel Xeon).", "def2-TZVPD single points in PySCF, in four functionals in SMD water, and in ωB97M-V also in C-PCM and a vacuum, 6 runs (27 atoms): 450 to 595 s each on 8 vCPUs (AMD EPYC).", "search by a learned potential (OrbMol-v2) plus a model of solvation, 3 runs (12 to 15 atoms): 23 to 333 s each on 16 vCPUs (AMD EPYC).", "relaxation of the lowest candidates by B3LYP-D4 in C-PCM water, in PySCF, 2 runs (14 to 15 atoms): 36 to 53 s each on 8 vCPUs (AMD EPYC).", "vibrations by B3LYP-D4 in C-PCM water, in PySCF, 2 runs (14 to 15 atoms): 183 to 199 s each on 16 vCPUs (AMD EPYC, Intel Xeon).", "relaxation of the lowest candidates by B3LYP-D4 in C-PCM water, in PySCF, 3 runs (2 to 12 atoms): 12 to 105 s each on 4 vCPUs (AMD EPYC).", "vibrations by B3LYP-D4 in C-PCM water, in PySCF, 3 runs (2 to 12 atoms): 7 to 189 s each on 4 vCPUs (AMD EPYC).", "search by a learned potential (OrbMol-v2) plus a model of solvation, 2 runs (2 to 3 atoms): 10 to 11 s each on 4 vCPUs (AMD EPYC).", "def2-TZVPD single points in PySCF, in four functionals in SMD water, and in ωB97M-V also in C-PCM and a vacuum, 5 runs (2 to 15 atoms): 11 to 213 s each on 4 vCPUs (AMD EPYC, Intel Xeon)."]}